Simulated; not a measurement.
{"material": "amorphous SiO₂/largely crystalline HfO₂ with an oxide layer of 75% Po and 25% La", "family": "dipole layers between amorphous silica and largely crystalline hafnia", "design": {"dopant": "La", "codopant": "Po", "share": 75}, "added_cations_1e14_per_cm2": {"La": 1.81, "Po": 5.44}, "method": "Learned potentials made this structure. NEP89 quenched the two films, and PET-MAD relaxed them, and then, with every mass set to 25 u, melted the middle of the stack at 5000 K, held it at 3200 K for 4.5 ps, cooled it to 1400 K in 9 ps and then to 100 K, and relaxed it. r²SCAN at 500 eV (PAW, Γ point, dipole correction) then relaxed it for up to 12 steps, towards 0.12 eV/Å. Atoms tagged 0 stayed where the potentials put them, and those tagged 2 moved as one body. The undoped stacks' and crystalline oxides' values were calculated beforehand in the DFT code, with the same PAW files. A threshold shift is the vacuum step of a blank, which is the same stack with a layer of HfO₂, less this stack's.", "check_against_measurements": "This method missed its check: for six elements, differences between mean shifts were 0.32 V off, where 0.25 was allowed and predicting no change gives 0.44. That supports a large change's direction, and not its size. The other quantities are unchecked. No measured shift was compared for Po.", "limits": "There is no silicon channel, gate metal or fixed charge, and the layer was put at the interface by hand. The potentials have no explicit long-range electrostatics. PET-MAD's energies favour large dipoles more than r²SCAN's do, so it probably exaggerates differences between layers. The slab's free faces can set its gap. The melt's height is fixed by an assumed volume for each oxide, which the added thickness mostly repeats.", "note": "This is one small glass. Its step scatters from glass to glass by 0.6 to 1.2 V, depending on the layer, so only the mean of many is a prediction. A state's shares are as the DFT code divides it among the atoms, and another division would give other shares.", "zero_of_the_shifts": "The blank only adds HfO₂ to HfO₂, which should shift nothing, yet its vacuum step lies 0.26 ± 0.05 V from that of the stack with no layer, for an unknown cause. So the zero of these shifts is unsure by about that much, and those from the blank were mostly more negative than the measured ones.", "threshold_shift_of_all_cells_V": {"mean": -0.697, "standard_error": 0.066, "cells": 127, "mean_from_the_stack_with_no_layer": -0.438}, "r2SCAN": {"vacuum_step_hafnia_less_silica_eV": -1.216, "slab_gap_eV": 3.037, "highest_filled_state_shares": {"O": 0.94, "Si": 0.0, "Hf": 0.04, "Po": 0.0, "La": 0.01}, "lowest_empty_state_shares": {"O": 0.47, "Si": 0.01, "Hf": 0.05, "Po": 0.46, "La": 0.01}, "threshold_shift_V": -0.689, "largest_force_left_eV_per_angstrom": 0.183, "dopants": {"La": {"effective_coordination_number": 4.99, "oxygen_bond_angstrom": 2.38, "share_of_its_oxygens_on_Si": 0.18, "share_of_its_oxygens_on_Hf": 0.64}, "Po": {"effective_coordination_number": 3.42, "oxygen_bond_angstrom": 2.055, "share_of_its_oxygens_on_Si": 0.52, "share_of_its_oxygens_on_Hf": 0.33}}, "Si_O_Si_bridges": 41, "oxygens_on_one_Si": 14, "O_O_bonds": 0}, "structure_from_the_learned_potentials": {"cell_angstrom": [10.5, 10.5, 30.0], "elements": "O O O O O Si O Si O O O O Si O Si O Si O Si O O O O Si O Si Si Si O Si O O O Si O Si Si O Si Si O O Si O O Si O Si O O O O O O O Si Si O O O O Si O O O O O O Si O O Si O Hf O O O O Hf Hf O O Hf O O Hf O O Hf O Hf O O O O O Hf O Hf O O O O O O O Hf O O O Hf Hf Hf O O Hf O Hf Hf O O O Hf Hf Hf O O O O O O Hf Hf Hf O O Hf O O O O O O Hf Po O O La O Po O Po O Po O O Po O O La O O O O O Po O", "tags": "00010111010101100110000000010110111000000010110111001100010111111011110112222121121122112121222212112222122121122112121222111122211211121111121211111111111111111111111", "positions_angstrom": [[1.98, 3.914, 8.081], [7.871, 2.614, 8.199], [5.545, 5.747, 6.703], [5.439, 8.113, 10.573], [4.013, 0.08, 6.123], [2.224, 5.324, 11.081], [2.73, 9.482, 10.704], [1.436, 6.707, 13.628], [9.98, 6.447, 5.321], [5.043, 2.181, 12.976], [4.756, 4.007, 8.471], [6.8, 0.16, 15.029], [0.583, 4.335, 8.811], [7.21, 9.811, 9.71], [5.248, 8.763, 12.034], [0.914, 9.46, 9.061], [7.845, 2.907, 6.584], [0.871, 4.996, 10.251], [2.007, 0.012, 9.669], [8.814, 4.104, 6.063], [8.344, 1.584, 5.749], [6.611, 7.559, 8.38], [1.002, 4.284, 5.668], [5.262, 9.753, 6.739], [1.362, 9.98, 6.547], [8.335, 0.04, 6.271], [10.143, 5.045, 6.162], [8.055, 0.094, 10.842], [5.351, 8.254, 6.116], [7.344, 4.64, 11.414], [8.806, 7.65, 20.96], [2.798, 0.661, 8.375], [1.914, 5.442, 12.697], [5.53, 1.348, 11.709], [7.147, 8.524, 16.255], [9.176, 7.733, 5.96], [5.084, 4.227, 6.901], [10.095, 8.07, 7.256], [2.203, 3.553, 6.493], [0.196, 9.522, 7.612], [6.27, 3.27, 6.333], [4.989, 9.603, 8.326], [8.07, 9.716, 15.575], [9.394, 0.018, 7.526], [9.063, 1.102, 10.111], [4.73, 3.738, 10.068], [2.123, 1.965, 6.188], [2.62, 8.12, 11.549], [4.969, 10.339, 11.836], [5.857, 4.636, 10.79], [6.756, 10.362, 6.61], [8.835, 9.25, 5.342], [3.875, 8.127, 12.605], [6.473, 8.426, 13.049], [10.26, 2.956, 8.984], [2.582, 0.539, 6.775], [6.294, 7.138, 6.833], [1.458, 1.218, 10.614], [7.734, 7.048, 6.152], [2.703, 6.812, 10.606], [8.282, 3.693, 10.502], [3.844, 2.033, 14.047], [7.939, 6.127, 11.48], [1.311, 7.961, 12.532], [2.394, 2.206, 13.288], [10.331, 5.324, 7.764], [3.325, 4.209, 10.731], [10.467, 6.414, 14.342], [8.815, 2.576, 9.501], [3.552, 7.853, 18.994], [3.7, 4.014, 6.085], [6.057, 8.786, 9.255], [3.628, 5.269, 18.864], [1.769, 7.371, 23.151], [5.266, 0.688, 24.679], [0.018, 1.002, 22.852], [5.266, 3.495, 24.616], [7.025, 7.825, 19.113], [8.77, 2.121, 23.146], [8.572, 6.399, 19.298], [7.124, 1.114, 11.691], [1.766, 0.688, 24.674], [3.684, 3.778, 20.457], [5.006, 2.152, 10.388], [5.27, 8.748, 24.625], [5.27, 7.372, 23.155], [0.781, 8.167, 18.604], [0.014, 5.94, 19.607], [3.52, 10.037, 24.25], [1.958, 4.879, 20.639], [0.02, 10.039, 24.248], [5.12, 7.616, 20.995], [3.518, 1.003, 22.858], [8.769, 5.936, 24.676], [5.264, 5.935, 24.678], [7.023, 8.78, 22.673], [7.198, 9.323, 20.44], [0.018, 6.255, 22.856], [5.28, 1.117, 19.123], [3.258, 0.183, 19.2], [1.767, 5.935, 24.672], [3.518, 6.255, 22.856], [1.765, 3.496, 24.611], [7.018, 6.256, 22.863], [5.27, 10.158, 20.616], [3.512, 3.525, 22.661], [0.016, 4.784, 24.241], [7.112, 0.17, 18.974], [0.018, 8.776, 22.67], [3.821, 0.481, 14.603], [0.043, 4.148, 20.633], [3.515, 4.785, 24.242], [5.267, 2.121, 23.149], [8.865, 2.286, 21.069], [1.455, 10.108, 20.876], [7.02, 10.038, 24.254], [1.858, 7.574, 21.03], [1.767, 2.12, 23.143], [5.268, 6.553, 19.146], [1.772, 8.746, 24.62], [8.767, 3.497, 24.615], [0.014, 3.526, 22.658], [1.988, 6.452, 19.237], [3.507, 9.1, 20.59], [0.1, 1.175, 20.428], [10.101, 2.56, 12.727], [7.017, 3.529, 22.663], [7.019, 1.006, 22.865], [8.77, 8.748, 24.628], [7.706, 6.008, 14.674], [0.283, 0.396, 18.579], [7.017, 4.786, 24.247], [6.974, 3.588, 20.517], [0.131, 8.674, 20.493], [8.545, 4.858, 20.624], [8.773, 0.689, 24.676], [7.127, 6.521, 16.537], [1.613, 2.38, 21.064], [9.105, 6.662, 17.268], [9.178, 10.118, 20.575], [9.034, 0.043, 16.508], [3.527, 8.779, 22.669], [10.374, 2.912, 19.129], [8.77, 7.374, 23.156], [8.859, 4.269, 14.171], [7.309, 3.924, 12.898], [5.274, 2.326, 21.015], [3.059, 3.897, 16.919], [3.87, 2.7, 18.812], [0.833, 1.083, 12.611], [9.01, 9.014, 14.47], [0.473, 7.361, 16.359], [6.701, 2.656, 18.809], [5.092, 9.7, 15.62], [8.883, 9.532, 11.733], [4.047, 3.173, 15.126], [2.007, 0.11, 17.571], [7.063, 5.408, 18.39], [1.833, 1.923, 16.838], [8.65, 1.893, 17.689], [5.434, 4.902, 20.532], [2.258, 7.132, 14.945], [5.26, 6.665, 17.056], [4.821, 0.379, 17.195], [8.328, 3.351, 15.837], [8.442, 7.762, 12.849], [1.46, 5.843, 17.255]]}, "structure_after_r2SCAN": {"cell_angstrom": [10.5, 10.5, 30.0], "elements": "O O O O O Si O Si O O O O Si O Si O Si O Si O O O O Si O Si Si Si O Si O O O Si O Si Si O Si Si O O Si O O Si O Si O O O O O O O Si Si O O O O Si O O O O O O Si O O Si O Hf O O O O Hf Hf O O Hf O O Hf O O Hf O Hf O O O O O Hf O Hf O O O O O O O Hf O O O Hf Hf Hf O O Hf O Hf Hf O O O Hf Hf Hf O O O O O O Hf Hf Hf O O Hf O O O O O O Hf Po O O La O Po O Po O Po O O Po O O La O O O O O Po O", "tags": "00010111010101100110000000010110111000000010110111001100010111111011110112222121121122112121222212112222122121122112121222111122211211121111121211111111111111111111111", "positions_angstrom": [[1.98, 3.914, 8.081], [7.871, 2.614, 8.199], [5.545, 5.747, 6.703], [5.512, 8.174, 10.609], [4.013, 0.08, 6.123], [2.232, 5.327, 11.094], [2.762, 9.47, 10.671], [1.394, 6.757, 13.618], [9.98, 6.447, 5.321], [5.121, 2.232, 12.983], [4.756, 4.007, 8.471], [6.966, 0.422, 15.004], [0.583, 4.335, 8.811], [7.219, 9.865, 9.626], [5.255, 8.83, 12.059], [0.914, 9.46, 9.061], [7.845, 2.907, 6.584], [0.888, 4.997, 10.25], [2.012, 0.01, 9.667], [8.814, 4.104, 6.063], [8.344, 1.584, 5.749], [6.611, 7.559, 8.38], [1.002, 4.284, 5.668], [5.262, 9.753, 6.739], [1.362, 9.98, 6.547], [8.335, 0.04, 6.271], [10.143, 5.045, 6.162], [8.076, 0.086, 10.786], [5.351, 8.254, 6.116], [7.354, 4.67, 11.421], [8.851, 8.052, 20.913], [2.798, 0.661, 8.375], [1.862, 5.475, 12.696], [5.569, 1.374, 11.721], [7.337, 8.759, 16.17], [9.176, 7.733, 5.96], [5.084, 4.227, 6.901], [10.095, 8.07, 7.256], [2.203, 3.553, 6.493], [0.196, 9.522, 7.612], [6.27, 3.27, 6.333], [4.989, 9.603, 8.326], [8.249, 9.956, 15.481], [9.394, 0.018, 7.526], [9.08, 1.129, 10.116], [4.758, 3.776, 10.073], [2.123, 1.965, 6.188], [2.649, 8.13, 11.544], [4.922, 10.398, 11.867], [5.882, 4.713, 10.762], [6.756, 10.362, 6.61], [8.835, 9.25, 5.342], [3.893, 8.157, 12.609], [6.485, 8.54, 13.083], [10.26, 2.956, 8.984], [2.582, 0.539, 6.775], [6.294, 7.138, 6.833], [1.488, 1.215, 10.635], [7.734, 7.048, 6.152], [2.735, 6.806, 10.624], [8.28, 3.704, 10.513], [3.917, 2.171, 14.056], [8.021, 6.122, 11.581], [1.329, 8.01, 12.514], [2.47, 2.307, 13.27], [10.331, 5.324, 7.764], [3.349, 4.216, 10.763], [10.397, 6.565, 14.284], [8.812, 2.594, 9.501], [3.631, 8.231, 18.952], [3.7, 4.014, 6.085], [6.074, 8.806, 9.244], [3.719, 5.64, 18.813], [1.859, 7.775, 23.105], [5.356, 1.092, 24.633], [0.108, 1.405, 22.807], [5.355, 3.899, 24.571], [7.111, 8.185, 19.056], [8.859, 2.525, 23.1], [8.633, 6.76, 19.282], [7.146, 1.046, 11.705], [1.856, 1.092, 24.628], [3.775, 4.144, 20.399], [5.081, 2.2, 10.4], [5.36, 9.152, 24.579], [5.36, 7.776, 23.11], [0.87, 8.541, 18.466], [0.089, 6.433, 19.678], [3.609, 10.44, 24.205], [2.044, 5.251, 20.57], [0.11, 10.442, 24.203], [5.222, 8.001, 20.939], [3.608, 1.406, 22.813], [8.859, 6.339, 24.63], [5.354, 6.338, 24.633], [7.112, 9.184, 22.628], [7.293, 9.676, 20.404], [0.108, 6.658, 22.811], [5.394, 1.475, 19.088], [3.354, 0.566, 19.13], [1.857, 6.338, 24.626], [3.608, 6.659, 22.81], [1.855, 3.899, 24.566], [7.108, 6.66, 22.818], [5.371, 10.53, 20.572], [3.602, 3.928, 22.616], [0.106, 5.188, 24.195], [7.224, 0.504, 18.924], [0.108, 9.179, 22.625], [3.889, 0.639, 14.686], [0.113, 4.549, 20.6], [3.604, 5.189, 24.197], [5.357, 2.524, 23.104], [8.948, 2.677, 21.023], [1.528, 10.464, 20.774], [7.11, 10.442, 24.209], [1.963, 7.968, 20.975], [1.857, 2.524, 23.097], [5.343, 6.927, 19.129], [1.862, 9.15, 24.574], [8.857, 3.9, 24.569], [0.103, 3.93, 22.612], [2.085, 6.82, 19.201], [3.585, 9.498, 20.542], [0.193, 1.563, 20.381], [10.171, 2.58, 12.793], [7.106, 3.933, 22.618], [7.108, 1.41, 22.819], [8.86, 9.151, 24.582], [7.712, 6.125, 14.676], [0.402, 0.839, 18.506], [7.106, 5.189, 24.202], [7.074, 3.939, 20.476], [0.208, 9.01, 20.441], [8.61, 5.253, 20.6], [8.863, 1.093, 24.63], [7.186, 6.777, 16.508], [1.699, 2.766, 21.009], [9.196, 6.9, 17.229], [9.291, 10.485, 20.5], [9.256, 0.243, 16.408], [3.617, 9.182, 22.623], [10.409, 3.333, 19.087], [8.86, 7.778, 23.11], [8.854, 4.413, 14.095], [7.287, 3.958, 12.907], [5.364, 2.705, 20.961], [3.217, 4.27, 16.828], [4.001, 3.079, 18.742], [0.945, 1.164, 12.637], [9.124, 9.236, 14.33], [0.503, 7.584, 16.379], [6.833, 2.993, 18.77], [5.282, 9.968, 15.647], [8.909, 9.469, 11.596], [4.15, 3.369, 15.067], [2.107, 0.516, 17.518], [7.12, 5.761, 18.357], [1.987, 2.31, 16.762], [8.752, 2.116, 17.632], [5.526, 5.267, 20.477], [2.234, 7.13, 14.939], [5.333, 7.06, 17.004], [5.033, 0.656, 17.181], [8.433, 3.525, 15.781], [8.448, 7.867, 12.856], [1.473, 6.095, 17.301]]}, "run_times": ["melt and quench of 2 cells with the learned potential PET-MAD, 64 runs (167 atoms): 2,121 to 5,614 s each on 4 vCPUs (AMD EPYC, Intel Xeon).", "r²SCAN relaxation, 128 runs (167 atoms): 525 to 2,650 s each on 16 vCPUs (AMD EPYC, Intel Xeon).", "HSE06 single point, 4 runs (167 atoms): 605 to 1,013 s each on 16 vCPUs (AMD EPYC)."]}